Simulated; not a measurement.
{"formula": "K3MnO4", "space_group": "I-42m", "property": "band gap and magnetic moments under pressure", "method": {"name": "r²SCAN+U (U = 1.7 eV on Mn), from cells of slightly less and more volume with the shape and atoms relaxed, at 0 K", "program": "dft", "known_error": "In our tests of r²SCAN on nine mostly stiff crystals without moments, the gap's dE/d ln V was on average 1.0 eV from the measured one and its dE/dP 7 meV per GPa, though a soft crystal's error per GPa can be many times that, and those tests say nothing of a magnet's slopes."}, "notes": ["The remaining notes are on the crystal's structure and ground state.", "A real form can lie above another if it is made at high pressure or temperature. DFT can also misrank two forms, as r²SCAN puts rutile above anatase, and hcp Co above bcc.", "In our tests on oxides, the gap in r²SCAN with a U missed measured ones by 0.5 eV on average, and was about as often too wide as too narrow.", "r²SCAN+U can choose the wrong magnetic order, or give one to a crystal that really has none."], "caution": "Some of these results are doubtful; see the notes after them.", "structure": {"cell": {"a": 6.497, "c": 6.925}, "sites": [["K", "2a", 0, 0, 0], ["K", "4d", 0, 0.5, 0.25], ["Mn", "2b", 0, 0, 0.5], ["O", "8i", 0.1516, 0.1516, 0.3599]], "relaxed_in": "r²SCAN+U (U = 1.7 eV on Mn)", "starting_structure": "a calculated one from the Materials Project"}, "values": {"gap_slope_with_pressure_meV_per_GPa": -6.8, "gap_slope_with_log_volume_eV": 0.25, "least_direct_gap_slope_with_log_volume_eV": 0.44, "log_moment_slope_with_log_volume": 0.1, "hydrostatic_bulk_modulus_GPa": 36.6}, "ground_state": {"method": "r²SCAN+U", "program": "dft", "energy_above_hull_meV_per_atom": 67, "band_gap_eV": 2.36, "magnetic_order": "antiferromagnetic"}, "notes_on_the_results": {"notes": ["With 2% less and more volume (steps of 0.02 in ln V), and the shape and atoms relaxed, in the same magnetic order, the pressure changes by +0.77 and −0.70 GPa, which is a bulk modulus of 36.6 GPa. Each 1% of volume changes a by 0.26% and c by 0.49%.", "The r²SCAN+U gap changes by −6 meV when squeezed and by +4 meV when stretched, so dE/d ln V is 0.25 eV and dE/dP is −6.8 meV per GPa.", "The least direct gap changes by −9 meV when squeezed and by +8 meV when stretched, so its dE/d ln V is 0.44 eV and its dE/dP is −12.0 meV per GPa.", "The integral of the spin density's size, which is 0.29 μB per atom, changes by −0.20% when squeezed and by +0.20% when stretched, so d ln m/d ln V is 0.10.", "In this method a strain lowers the structure's energy, so it is mechanically unstable, and these results are for it with its symmetry kept.", "A slope of under 1 eV in the volume is within the method's error, so even its sign is unsure.", "The remaining notes are on the crystal's structure and ground state.", "The crystal lies 67 meV per atom above another structure of this formula, one built by analogy with a form of K₃CrO₄, in space group Pnma."]}, "run_times": {"this_property": ["r²SCAN+U relaxation in a fixed cell, 5 runs (16 atoms, 128 k-points, spin-polarised): from 14 s (1 step) to 24 s (3 steps) on 16 vCPUs (AMD EPYC), summing to 90 s.", "r²SCAN+U single point with band energies, 3 runs (16 atoms, 128 k-points, bands at 52 k-points, spin-polarised): 20 to 28 s each on 16 vCPUs (AMD EPYC), summing to 69 s.", "Together these used 42 vCPU-minutes."]}}